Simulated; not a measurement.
{"formula": "Ga3AlP4", "space_group": "P-43m", "property": "a dopant's or impurity's charge states, levels and formation energy", "of": {"defect": "As on P's site"}, "series": ["Guests on P's site in Ga3AlP4 (P-43m)", "As on P's site in different crystals"], "results": {"r²SCAN": {"method": {"name": "r²SCAN supercell at one k-point, searched from several starting structures in PBEsol, corrected for its size, and set against HSE06's band edges, with the energies of the states that are stable or nearly so from a larger supercell of 96 atoms", "program": "VASP 6.6.1 for the supercells and the alignment of the band edges, and our DFT code for the host's permittivities, gap in HSE06 and competing phases, with our own scripts for the search, the relaxations and the size correction", "known_error": "As it's run here, against 16 measured levels of s and p elements on a site (12 in Si or Ge), this method was 0.09 eV off on average, or 7% of the gap (34% at worst), where guessing mid-gap is 31% off. That passed our mark. It gave no value for 2 more. The tests of the method as it's run here weren't blind: the calculation, and our rules for which values count, were refined after results on those cases had been seen, though nothing was fitted to them. Formation energies were checked only for 8 interstitial 3d metals in Si, and were 0.43 eV (16%) from measured ones on average, and mostly too low.", "formation_energies": "They are VASP's, all raised by 0.01 eV, which is our DFT code's difference from it on single points at a charge of 0, each with its own elements. That is because VASP's PAW files here are lighter."}, "values": {"host_band_gap_in_HSE06_eV": 2.29, "stable_charges": [0], "transition_levels": [], "formation_energy_with_fermi_level_at_valence_band_top_eV": {"0": 0.07}, "formation_energy_with_fermi_level_in_mid_gap_eV": 0.07, "growth_for_these_energies": {"favours_the_defect": "most", "chemical_potentials_from_elements_at_0_K_eV": {"As": -0.9, "P": -1.05}, "in_equilibrium_with": ["solid GaAs from the Materials Project", "solid GaP from the Materials Project"]}}, "bader_charges": {"method": "Bader's partition of r²SCAN's density in our DFT code, on VASP's structures and spins, in units of e. They are usually much smaller than formal charges.", "by_the_cell's_charge": {"0": {"guest": -1.12, "atom_that_it_replaces": -1.24, "nearest_neighbours": [{"element": "Ga", "count": 3, "mean_charge": 0.89, "in_the_perfect_crystal": 0.92}, {"element": "Al", "count": 1, "mean_charge": 2.19, "in_the_perfect_crystal": 2.21}]}}}, "second_code": {"method": "Our DFT code repeated the stable states in r²SCAN as single points on VASP's structures and spins, with its own PAW files and its own energies of the elements. It then searched each for a lower electronic state, with the spin free and the atoms held. The structures, the band edges, any change in a larger supercell and any hydrogen-like estimate are taken from the first calculation, so those aren't checked.", "formation_energy_from_the_elements_in_mid_gap": {"VASP_eV": 0.21, "dft_eV": 0.22, "difference_as_percent": 4.3}, "search_by_charge": {"0": "It found no state more than 0.05 eV lower."}}}, "HSE06": {"method": {"name": "HSE06 supercell at one k-point, with the atoms relaxed from where r²SCAN left them after a search in PBEsol, and corrected for its size, with r²SCAN's changes of energy in a larger supercell of 96 atoms", "program": "Our DFT code, after the semilocal runs in VASP 6.6.1, with our own scripts for the search, the relaxations and the size correction", "known_error": "As it's run here, against 18 measured levels of s and p elements on a site (13 in Si or Ge), this method was 0.08 eV off on average, or 9% of the gap (36% at worst), and mostly too high, where guessing mid-gap is 32% off. That passed our mark. The tests of the method as it's run here weren't blind: the calculation, and our rules for which values count, were refined after results on those cases had been seen, though nothing was fitted to them."}, "values": {"host_band_gap_eV": 2.29, "stable_charges": [0], "transition_levels": []}}, "DD-RSH-CAM": {"method": {"name": "DD-RSH-CAM supercell at one k-point, with the atoms relaxed from where r²SCAN left them after a search in PBEsol, and corrected for its size, with r²SCAN's changes of energy in a larger supercell of 96 atoms", "program": "Our DFT code, after the semilocal runs in VASP 6.6.1, with our own scripts for the search, the relaxations and the size correction", "known_error": "As it's run here, against 16 measured levels of s and p elements on a site (13 in Si or Ge), this method was 0.10 eV off on average, or 10% of the gap (42% at worst), and mostly too high, where guessing mid-gap is 31% off. That passed our mark. It gave no value for 2 more. The tests of the method as it's run here weren't blind: the calculation, and our rules for which values count, were refined after results on those cases had been seen, though nothing was fitted to them."}, "values": {"host_band_gap_eV": 2.37, "stable_charges": [0], "transition_levels": []}}}, "agreement": "The functionals r²SCAN, HSE06 and DD-RSH-CAM agree that this defect stays neutral, with no donor or acceptor level. These results aren't independent: the hybrids start from r²SCAN's structures and spins, or from each other's, and try no other charge, and r²SCAN takes HSE06's band edges.", "formation_energy_from_the_elements_in_mid_gap": {"about": "The guest comes from its element at 0 K, and any atom that it replaces returns to its own, so no compound limits their chemical potentials. The Fermi level is in the middle of HSE06's gap, and each method has its own lowest charge there. The elements have r²SCAN's structures and magnetic orders in each method, but for weak moments and moves worth under 0.05 eV, and any change that r²SCAN found in a larger supercell is added in each. Unless it's noted otherwise, the r²SCAN and rev-vdW-DF2 values are VASP's, shifted by our DFT code's difference from it on single points in r²SCAN. The HSE06 value comes from the same code and supercells as its levels, with no dispersion forces. The rev-vdW-DF2 value comes from single points in VASP on r²SCAN's structures and spins, at each charge within 0.5 eV of the lowest in r²SCAN. HSE06's and rev-vdW-DF2's formation energies haven't been checked against measurements.", "r²SCAN": {"program": "VASP, shifted towards our DFT code", "charge": 0, "energy_eV": 0.22}, "HSE06": {"program": "our DFT code", "charge": 0, "energy_eV": 0.23, "by_charge_with_fermi_level_at_valence_band_top_eV": {"0": 0.23}}, "rev-vdW-DF2": {"program": "VASP, shifted towards our DFT code", "charge": 0, "energy_eV": 0.26}, "agreement": {"on_the_sign": "they agree", "spread_eV": 0.04, "spread_as_percent_of_the_mean_size": 17}}, "explaining_quantities": {"about": "These are for the first supercell, and the charges that came out stable, except those whose energy is only an estimate. Each functional relaxes from the last one's structure, and stops once it's predicted to gain under 8 meV more (16 in r²SCAN, after its first step), so distances may be a few hundredths of an Å off its own minimum, or still the last one's. One k-point can split bonds that should be equal, by as much as 6% for a soft centre in a narrow gap, and so a splitting of that size doesn't show a real distortion. A guest's move off its site may be false too. Orbitals are Kohn–Sham ones at the supercell's one k-point, which misses the band edges, and count from that functional's own valence-band top with no correction for the cell's charge, so they aren't transition levels. The nearest atoms needn't all be bonded.", "host_band_edges_on_r²SCAN's_structure_with_the_mean_potentials_aligned": {"r²SCAN": {"valence_band_top_eV": 0.0, "conduction_band_bottom_eV": 1.89}, "HSE06": {"valence_band_top_eV": -0.26, "conduction_band_bottom_eV": 2.03}}, "host_static_permittivity_in_r²SCAN_principal_values": [10.9, 10.9, 10.9], "r²SCAN": {"moments_and_shares": "within VASP's atomic spheres", "nearest_atoms_of_the_replaced_atom_Å": {"Ga": [2.36, 2.36, 2.36], "Al": [2.36]}, "by_charge": {"0": {"no_atom_moved_in_this_functional": true, "nearest_atoms_Å": {"Ga": [2.42, 2.42, 2.42], "Al": [2.43]}, "guest_off_its_site_Å": 0.0, "largest_move_of_a_host_atom_Å": 0.07, "the_cell's_moment_μB": 0, "highest_filled_orbital": {"eV": -0.59, "percent_on_the_guest": 6}, "lowest_empty_orbital": {"eV": 2.1, "percent_on_the_guest": 2}}}}, "HSE06": {"moments_and_shares": "Hirshfeld's and Voronoi's, in our DFT code", "nearest_atoms_of_the_replaced_atom_Å": {"Ga": [2.36, 2.36, 2.36], "Al": [2.36]}, "by_charge": {"0": {"no_atom_moved_in_this_functional": true, "nearest_atoms_Å": {"Ga": [2.42, 2.42, 2.42], "Al": [2.43]}, "guest_off_its_site_Å": 0.0, "largest_move_of_a_host_atom_Å": 0.07, "the_cell's_moment_μB": 0, "highest_filled_orbital": {"eV": -0.62, "percent_on_the_guest": 6}, "lowest_empty_orbital": {"eV": 2.53, "percent_on_the_guest": 2}}}}, "DD-RSH-CAM": {"moments_and_shares": "Hirshfeld's and Voronoi's, in our DFT code", "nearest_atoms_of_the_replaced_atom_Å": {"Al": [2.35], "Ga": [2.37, 2.37, 2.37]}, "by_charge": {"0": {"no_atom_moved_in_this_functional": true, "nearest_atoms_Å": {"Al": [2.42], "Ga": [2.43, 2.43, 2.43]}, "guest_off_its_site_Å": 0.0, "largest_move_of_a_host_atom_Å": 0.07, "the_cell's_moment_μB": 0, "highest_filled_orbital": {"eV": -0.61, "percent_on_the_guest": 6}, "lowest_empty_orbital": {"eV": 2.64, "percent_on_the_guest": 2}}}}}, "structure": {"host": {"relaxed_in": "r²SCAN", "relaxed_by": "our DFT code", "cell": {"a": 5.459}, "sites": [["Ga", "3c", 0, 0.5, 0.5], ["Al", "1a", 0, 0, 0], ["P", "4e", 0.25, 0.25, 0.25]], "starting_structure": "an ordered model of a disordered alloy, made by putting other elements into a structure from the Materials Project or the Crystallography Open Database and relaxing it with the learned potential PET-OMat"}, "defect_in_r²SCAN": {"supercell_vectors_Å": [[-5.459, -5.459, 5.459], [-5.459, 5.459, 5.459], [-5.459, 0.0, -10.919]], "the_16_nearest_atoms_from_the_guest_by_charge_Å": {"0": [["Ga", -1.4, 1.4, 1.4], ["Ga", 1.4, -1.4, 1.4], ["Ga", 1.4, 1.4, -1.4], ["Al", -1.4, -1.4, -1.4], ["P", 2.74, 0.0, -2.74], ["P", -2.74, 0.0, 2.74], ["P", 2.74, -2.74, 0.0], ["P", -2.74, 2.74, 0.0], ["P", -2.74, 0.0, -2.74], ["P", 0.0, -2.74, -2.74], ["P", 2.74, 2.74, 0.0], ["P", -2.74, -2.74, 0.0], ["P", 0.0, 2.74, -2.74], ["P", 2.74, 0.0, 2.74], ["P", 0.0, 2.74, 2.74], ["P", 0.0, -2.74, 2.74]]}}}, "notes": {"on all the methods": ["Charges from +2 to −2 were calculated, in a supercell of 48 atoms whose images lie 9.5 Å apart. There, at one mean-value k-point, away from Γ, VASP relaxed 26 defect structures with PBEsol, and then, with r²SCAN, the best at each charge that the defect held. A relaxation stops, often at its first step in the second functional, once it is predicted to gain under 4 meV more in the first or 8 meV in the second (16 after its first step), and that gain is counted. One that runs out of steps may have up to 50 meV left. The size correction (after Kumagai and Oba) uses a static permittivity of 10.9. Of the structures in PBEsol, 4 began from random distortions, at a charge of 0. Where PBEsol left other forms near the best there, the lowest few were relaxed in r²SCAN too. Last, one in PBEsol began from the best structure of a nearby charge. That stage found no clearly lower state that is counted.", "An electron that might trap itself beside it wasn't sought.", "Only the nearest neighbours are listed, so longer bonds may be left out.", "Every value leaves out spin–orbit coupling, which in r²SCAN narrows the host's gap by 0.02 eV (1%).", "The host was relaxed with its symmetry kept. On a coarser k-mesh that both codes took, VASP's gap with the supercell's PAW files differs from our DFT code's in HSE06 by +0.000 eV (+0.0%), and in DD-RSH-CAM by +0.007 eV (+0.3%).", "DD-RSH-CAM's share of exact exchange comes from the electronic permittivity in r²SCAN, and wasn't made self-consistent. Fitted to the screening in the random-phase approximation on r²SCAN's bands, its inverse range is 1.25 Å⁻¹.", "The search can still miss a lower structure. In 91 settled defects of a random sample, twelve further random starting structures at each charge that they held lowered the least energy at some Fermi level by over 0.1 eV in 11, in r²SCAN's first supercell. The median of those falls was 0.4 eV (17% of the gap), and the largest 1.9 eV. Counting unstable charges too, 27 of 424 states fell by over 0.1 eV. This record's values include no such further random structures.", "To scale any error here, 0.1 eV is 4.4% of this crystal's gap in HSE06. The tests and other runs of ours that the methods' notes cite mostly used earlier builds of the programs."], "on r²SCAN": ["Aligned by the mean electrostatic potential, HSE06's valence-band top lies 0.26 eV below r²SCAN's, and its conduction-band bottom 0.14 eV above r²SCAN's, whose gap is 1.89 eV with the supercell's settings. Unless it is said below, a deep level stays put while those edges move, so its depth changes by that edge's shift.", "With r²SCAN, VASP also relaxed the states that are stable or nearly so in a larger supercell, of 96 atoms whose images lie 13.4 Å apart, and corrected them likewise. That changed their energies by 0.00 eV at 0. The results include those changes, while the structures are the first cell's. Any other charge takes the change of the nearest one that was repeated. Counting from the valence-band top, the first cell alone gave no level in the gap.", "The defect is neutral at every Fermi level, with no level in the gap.", "At a charge of 0, it has 3 Ga at 2.42 Å and 1 Al at 2.43 Å, where P had 3 Ga at 2.36 Å and 1 Al at 2.36 Å.", "These energies put the crystal 3 meV per atom above its competing phases of other formulas, which is within the functional's error, so it is taken as level with them, which narrows the chemical potentials' range or fixes them.", "With the Fermi level at the valence-band top, the formation energy is 1.75 eV at a charge of +2. By these runs that charge is never stable, and in a larger cell the defect may not keep it.", "The chemical potentials rest on energies at 0 K in r²SCAN, by our DFT code, of the elements, the host and any competing phases, each relaxed within its symmetry and searched for lower magnetic states in small cells. Those phases were picked from lists of known and predicted crystals by earlier calculations and learned potentials' estimates, so one may have been missed. Unmeasured cells that seem to be only the host with a little of the guest weren't counted.", "The formation energy depends only on the difference between the two chemical potentials, and other pairs may give the same."], "on HSE06": ["Our DFT code then relaxed the perfect cell and two of the defect's structures in HSE06, on the same lattice. The perfect cell's atoms hardly moved. The valence-band top and the gap of 2.29 eV are HSE06's by our DFT code for the crystal's own cell, whose atoms were relaxed likewise, but on a k-mesh and with its symmetry kept. That hardly changed the gap.", "At each structure's end our DFT code searched for a lower electronic state, with the net spin free. The atoms were held in that search, so it can miss a state that is lower only once they have moved. For the states that count it found none more than 0.03 eV lower.", "With r²SCAN, VASP also relaxed the states that are stable or nearly so in a larger supercell, of 96 atoms whose images lie 13.4 Å apart, and corrected them likewise. That changed their energies by 0.00 eV at 0. HSE06 wasn't run in that cell, and its energies at those charges are given the same changes. Any other charge takes the change of the nearest one that was repeated.", "The defect is neutral at every Fermi level, with no level found in the gap. No positive state was found to be stable in the gap. No negative state was found to be stable in the gap.", "Counting from the valence-band top, the study from r²SCAN's energies, in the same gap, has no level in the gap.", "At a charge of 0, it has 3 Ga at 2.42 Å and 1 Al at 2.43 Å, where P had 3 Ga at 2.36 Å and 1 Al at 2.36 Å.", "The defect's own relaxation in HSE06 gained 0.04 eV at +2 and 0.00 eV at 0."], "on DD-RSH-CAM": ["Our DFT code then relaxed the perfect cell and two of the defect's structures in DD-RSH-CAM, on the same lattice. The perfect cell's atoms moved by up to 0.01 Å, which gained 0.01 eV, and the defect's structures were given the same moves beforehand. The valence-band top and the gap of 2.38 eV are DD-RSH-CAM's by our DFT code for the crystal's own cell, whose atoms were relaxed likewise, but on a k-mesh and with its symmetry kept. That widened the gap by 0.01 eV. DD-RSH-CAM's share of exact exchange falls from 100% at short range to 11% at long range, which is the inverse of the crystal's electronic permittivity, and is half way between at 0.4 Å.", "At each structure's end our DFT code searched for a lower electronic state, with the net spin free. The atoms were held in that search, so it can miss a state that is lower only once they have moved. For the states that count it found none more than 0.03 eV lower.", "With r²SCAN, VASP also relaxed the states that are stable or nearly so in a larger supercell, of 96 atoms whose images lie 13.4 Å apart, and corrected them likewise. That changed their energies by 0.00 eV at 0. DD-RSH-CAM wasn't run in that cell, and its energies at those charges are given the same changes. Any other charge takes the change of the nearest one that was repeated.", "The defect is neutral at every Fermi level, with no level found in the gap. No positive state was found to be stable in the gap. No negative state was found to be stable in the gap.", "Counting from the valence-band top, the study from r²SCAN's energies, in HSE06's gap of 2.3 eV, has no level in the gap.", "At a charge of 0, it has 1 Al at 2.42 Å and 3 Ga at 2.43 Å, where P had 1 Al at 2.35 Å and 3 Ga at 2.37 Å.", "The defect's own relaxation in DD-RSH-CAM gained 0.02 eV at +2 and 0.00 eV at 0."]}, "run_times": ["HSE06 single point, with a search for lower states, in our DFT code (48 atoms): 96 s on 8 vCPUs (AMD EPYC).", "HSE06 relaxation, with a search for lower states, in our DFT code, 3 runs (48 atoms): 35 to 129 s each on 8 vCPUs (AMD EPYC, Intel Xeon).", "HSE06 band edges of the host in our DFT code (8 atoms): 6 s on 16 vCPUs (AMD EPYC).", "HSE06 relaxation of the host's own cell in our DFT code (8 atoms): 9 s on 8 vCPUs (AMD EPYC).", "HSE06 band edges of the host in our DFT code (8 atoms): 7 s on 8 vCPUs (AMD EPYC).", "DD-RSH-CAM single point, with a search for lower states, in our DFT code (48 atoms): 88 s on 8 vCPUs (AMD EPYC).", "DD-RSH-CAM relaxation, with a search for lower states, in our DFT code, 3 runs (48 atoms): 55 to 126 s each on 8 vCPUs (AMD EPYC).", "DD-RSH-CAM band edges of the host in our DFT code (8 atoms): 7 s on 16 vCPUs (AMD EPYC).", "DD-RSH-CAM relaxation of the host's own cell in our DFT code (8 atoms): 35 s on 8 vCPUs (Intel Xeon).", "DD-RSH-CAM band edges of the host in our DFT code (8 atoms): 15 s on 8 vCPUs (AMD EPYC).", "HSE06 single point of a reference in our DFT code, 2 runs (2 to 4 atoms): 9 to 28 s each on 8 vCPUs (AMD EPYC).", "r²SCAN single point, with a search for lower states, in our DFT code, 2 runs (48 atoms): 25 to 28 s each on 8 vCPUs (AMD EPYC).", "r²SCAN single point of a reference in our DFT code, 2 runs (2 to 4 atoms): 3 to 5 s each on 8 vCPUs (AMD EPYC)."]}